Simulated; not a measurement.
{"material": "amorphous Ta₂O₅ on Ge", "family": "amorphous insulators on silicon, germanium and other cubic channels", "design": {"channel": "Ge", "host": "Ta", "guest": "Ta", "share": 0.5, "nitrogen": 0}, "what": "one periodic stack of amorphous Ta₂O₅ and Ge(001), with two interfaces", "formula": "Ta34Ge88O101", "method": "A stack is periodic, with two abrupt interfaces on Ge(001), and has no native oxide, interlayer, hydrogen or fixed charge. The insulator has just enough extra anions to take the electrons of the faces' cut bonds. The insulator was melted and quenched between the faces by the learned potential PET-MAD, with every mass set to 25 u, under restraints that keep the channel whole, its back bonds free of anions, the anions apart and the film unpolarised. Then r²SCAN relaxed it for up to about eight steps at one k-point, with the channel's inner planes held, and lined up the two sides by the potentials at their atoms. The insulator's edges are medians over 6 cells of the glass alone, which PET-MAD quenched and r²SCAN relaxed. They are from PBE0 with 1/ε∞ of exact exchange, in one snapshot of PET-MAD's zero-point and 300 K vibrations. The channel's edges are HSE06's at r²SCAN's lattice, with the valence edge raised as spin–orbit coupling raises r²SCAN's. The code is our DFT code, but for the channel's lattice and spin–orbit shift and the glass's ε∞, which are VASP's.", "check_against_measurements": {"summary": "This method failed its check, against internal photoemission from one group on 12 channels and photoemission from seven groups on silicon. Between channels, a change in the insulator's conduction edge over the channel's valence edge was 0.68 eV off (root mean square), where 0.5 was allowed and predicting no change gives 0.70. A change of insulator was 0.69 eV off for electrons, against 0.64, and 0.87 for holes, against 0.92. Without silica, both were about twice as far off as predicting no change. Against internal photoemission, the conduction edges of insulators other than silica lay 0.5 eV too low on silicon, on average, and 0.5 eV too high on germanium. Barriers for holes were 0.7 eV too high on average, and Al₂O₃'s and HfO₂'s on silicon 0.9 to 2.3 eV too high. Nine of the alloy channels weren't compared, SiGe among them. The channel's gap, which the barrier for electrons subtracts, is unchecked, as are the density, the permittivity and the bonds.", "properties": {}}, "caveats": ["The potential feels no long-range field, and it sets where the ions near the interface end up, and so the interface's dipole. Melting eight pairs again in r²SCAN moved their mean barriers by up to 0.7 eV, and the standard errors leave that out.", "A stack has a gap if r²SCAN gives it over 0.3 eV at its one k-point. The others are averaged in, and the mean is unsound if they are the majority.", "By our own rule, a cell is partly crystallised if its cations' strongest Bragg peak is over half a perfect crystal's. Glassy ones have 0.15 to 0.4 of it, and some lie between.", "The hybrid's gaps of these glasses can miss those of real films by about 2 eV either way. Silica's is 9.9 eV against a measured 8.9 (Afanas'ev and Stesmans, 2000)."], "this_stack": {"electron_barrier_ev": 1.467, "hole_barrier_ev": 3.594, "r2scan_gap_at_one_k_point_ev": 0.941}, "mean_of_all_stacks": {"electron_barrier_ev": 1.592, "hole_barrier_ev": 3.469, "percent_with_a_gap": 100.0}, "partly_crystallised": false, "strongest_bragg_peak_of_the_cations": 0.302, "mean_atom_of_the_channel_faces": {"bonds_to_insulator_anions": 2.125, "bonds_to_insulator_cations": 0.0, "bonds_along_the_face": 0.0, "share_with_under_four_bonds": 0.0}, "largest_force_left_ev_angstrom": 0.101, "quench_ps": 13.8, "structure_from_learned_potential": {"lattice_angstrom": [[11.361, 0.0, 0.0], [0.0, 11.361, 0.0], [0.0, 0.0, 33.328]], "sites_fractional": [["Ge", 0.9833, 0.9921, 0.4281], ["Ge", 0.2856, 0.2699, 0.4218], ["Ge", 0.0235, 0.5292, 0.4236], ["Ge", 0.2263, 0.7321, 0.4167], ["Ge", 0.5195, 0.0291, 0.4259], ["Ge", 0.713, 0.2471, 0.4251], ["Ge", 0.4315, 0.5081, 0.4482], ["Ge", 0.7784, 0.7804, 0.4232], ["Ge", 0.1324, 0.3797, 0.3844], ["Ge", 0.3864, 0.1308, 0.3795], ["Ge", 0.1203, 0.8874, 0.3822], ["Ge", 0.3771, 0.6156, 0.3841], ["Ge", 0.601, 0.4004, 0.3879], ["Ge", 0.87, 0.1358, 0.387], ["Ge", 0.6284, 0.8832, 0.3844], ["Ge", 0.875, 0.6283, 0.382], ["Ge", 0.0019, 0.2521, 0.3433], ["Ge", 0.2534, 0.0042, 0.3411], ["Ge", 0.0013, 0.7536, 0.3404], ["Ge", 0.2519, 0.4986, 0.34], ["Ge", 0.5104, 0.2597, 0.3401], ["Ge", 0.7534, 0.0063, 0.3415], ["Ge", 0.5041, 0.7507, 0.3435], ["Ge", 0.7466, 0.4964, 0.3428], ["Ge", 0.125, 0.125, 0.2983], ["Ge", 0.375, 0.375, 0.2983], ["Ge", 0.125, 0.625, 0.2983], ["Ge", 0.375, 0.875, 0.2983], ["Ge", 0.625, 0.125, 0.2983], ["Ge", 0.875, 0.375, 0.2983], ["Ge", 0.625, 0.625, 0.2983], ["Ge", 0.875, 0.875, 0.2983], ["Ge", 0.0, 0.0, 0.2557], ["Ge", 0.25, 0.25, 0.2557], ["Ge", 0.0, 0.5, 0.2557], ["Ge", 0.25, 0.75, 0.2557], ["Ge", 0.5, 0.0, 0.2557], ["Ge", 0.75, 0.25, 0.2557], ["Ge", 0.5, 0.5, 0.2557], ["Ge", 0.75, 0.75, 0.2557], ["Ge", 0.125, 0.375, 0.2131], ["Ge", 0.375, 0.125, 0.2131], ["Ge", 0.125, 0.875, 0.2131], ["Ge", 0.375, 0.625, 0.2131], ["Ge", 0.625, 0.375, 0.2131], ["Ge", 0.875, 0.125, 0.2131], ["Ge", 0.625, 0.875, 0.2131], ["Ge", 0.875, 0.625, 0.2131], ["Ge", 0.0, 0.25, 0.1704], ["Ge", 0.25, 0.0, 0.1704], ["Ge", 0.0, 0.75, 0.1704], ["Ge", 0.25, 0.5, 0.1704], ["Ge", 0.5, 0.25, 0.1704], ["Ge", 0.75, 0.0, 0.1704], ["Ge", 0.5, 0.75, 0.1704], ["Ge", 0.75, 0.5, 0.1704], ["Ge", 0.125, 0.125, 0.1278], ["Ge", 0.375, 0.375, 0.1278], ["Ge", 0.125, 0.625, 0.1278], ["Ge", 0.375, 0.875, 0.1278], ["Ge", 0.625, 0.125, 0.1278], ["Ge", 0.875, 0.375, 0.1278], ["Ge", 0.625, 0.625, 0.1278], ["Ge", 0.875, 0.875, 0.1278], ["Ge", 0.997, 1.0, 0.0859], ["Ge", 0.2559, 0.2507, 0.0848], ["Ge", 0.9953, 0.4972, 0.0816], ["Ge", 0.2512, 0.7512, 0.0875], ["Ge", 0.5053, 0.9936, 0.0831], ["Ge", 0.7525, 0.251, 0.0845], ["Ge", 0.5059, 0.4921, 0.0855], ["Ge", 0.7552, 0.7455, 0.0824], ["Ge", 0.1277, 0.3674, 0.0415], ["Ge", 0.3875, 0.1298, 0.0419], ["Ge", 0.1186, 0.8674, 0.0471], ["Ge", 0.3788, 0.6265, 0.0483], ["Ge", 0.6075, 0.3467, 0.0418], ["Ge", 0.8823, 0.1289, 0.0422], ["Ge", 0.6306, 0.866, 0.0383], ["Ge", 0.8663, 0.6158, 0.0343], ["Ge", 0.0364, 0.2184, 0.9968], ["Ge", 0.2337, 0.0105, 0.011], ["Ge", 0.0309, 0.7259, 0.9986], ["Ge", 0.2383, 0.521, 0.0079], ["Ge", 0.5207, 0.1821, 0.982], ["Ge", 0.7536, 0.0099, 0.0003], ["Ge", 0.5153, 0.711, 0.9993], ["Ge", 0.7096, 0.4866, 0.9968], ["O", 0.761, 0.865, 0.7699], ["O", 0.2283, 0.2802, 0.5271], ["O", 0.9748, 0.4754, 0.4705], ["O", 0.5947, 0.4916, 0.907], ["O", 0.0954, 0.5306, 0.6886], ["O", 0.3204, 0.9308, 0.8926], ["O", 0.3053, 0.4935, 0.8123], ["O", 0.4478, 0.3017, 0.7992], ["O", 0.972, 0.9003, 0.7977], ["O", 0.1811, 0.1267, 0.8066], ["O", 0.7698, 0.4209, 0.9519], ["O", 0.8767, 0.377, 0.56], ["O", 0.1231, 0.6386, 0.4403], ["O", 0.577, 0.5822, 0.5597], ["O", 0.3416, 0.4758, 0.5759], ["O", 0.3898, 0.3582, 0.8859], ["O", 0.049, 0.6961, 0.7435], ["Ta", 0.7505, 0.4946, 0.7156], ["O", 0.8373, 0.8345, 0.8901], ["O", 0.385, 0.5856, 0.8941], ["Ta", 0.8855, 0.7722, 0.5826], ["O", 0.2739, 0.8787, 0.5383], ["O", 0.1346, 0.6161, 0.9857], ["O", 0.4895, 0.8437, 0.7518], ["O", 0.3043, 0.1196, 0.6428], ["O", 0.2011, 0.3357, 0.7579], ["O", 0.592, 0.9081, 0.9144], ["Ta", 0.9479, 0.9079, 0.9209], ["Ta", 0.3894, 0.8544, 0.4996], ["Ta", 0.7117, 0.5868, 0.8144], ["O", 0.5152, 0.7682, 0.5158], ["Ta", 0.3548, 0.399, 0.7638], ["Ta", 0.3436, 0.4003, 0.528], ["O", 0.6562, 0.7185, 0.8524], ["O", 0.8438, 0.0768, 0.6763], ["Ta", 0.2312, 0.985, 0.6694], ["O", 0.4703, 0.5384, 0.6375], ["O", 0.2364, 0.3366, 0.6593], ["O", 0.3302, 0.5256, 0.4905], ["O", 0.4752, 0.3081, 0.6221], ["O", 0.4011, 0.7394, 0.8186], ["Ta", 0.1278, 0.91, 0.5714], ["O", 0.0665, 0.0189, 0.6652], ["O", 0.4002, 0.3311, 0.7146], ["O", 0.9733, 0.9319, 0.5986], ["O", 0.5591, 0.5518, 0.4742], ["O", 0.3778, 0.1218, 0.8574], ["O", 0.2656, 0.9306, 0.8157], ["Ta", 0.6527, 0.782, 0.7355], ["O", 0.9092, 0.0748, 0.9158], ["O", 0.2155, 0.9012, 0.6186], ["O", 0.3979, 0.5454, 0.7415], ["Ta", 0.1432, 0.1751, 0.7566], ["O", 0.5978, 0.4951, 0.7027], ["O", 0.6873, 0.427, 0.6069], ["Ta", 0.3918, 0.2465, 0.6634], ["Ta", 0.8729, 0.0383, 0.8037], ["O", 0.7601, 0.996, 0.8412], ["O", 0.4978, 0.3575, 0.5399], ["O", 0.6235, 0.268, 0.8731], ["O", 0.7844, 0.6704, 0.7226], ["O", 0.1496, 0.175, 0.8828], ["O", 0.5539, 0.722, 0.6898], ["Ta", 0.5227, 0.4554, 0.5907], ["O", 0.3089, 0.9217, 0.9764], ["Ta", 0.6758, 0.871, 0.8687], ["O", 0.51, 0.148, 0.6876], ["Ta", 0.4668, 0.2539, 0.8529], ["O", 0.5426, 0.9319, 0.8368], ["O", 0.7765, 0.1221, 0.7637], ["O", 0.8963, 0.6081, 0.5941], ["O", 0.7722, 0.5289, 0.5109], ["O", 0.6152, 0.6721, 0.7758], ["O", 0.396, 0.3493, 0.4505], ["O", 0.9159, 0.8714, 0.7133], ["Ta", 0.8645, 0.1781, 0.7192], ["O", 0.9885, 0.1042, 0.7556], ["O", 0.029, 0.7915, 0.95], ["O", 0.9885, 0.2605, 0.503], ["Ta", 0.9264, 0.9242, 0.6612], ["O", 0.846, 0.9267, 0.968], ["Ta", 0.4239, 0.9045, 0.8009], ["Ta", 0.4493, 0.6003, 0.6887], ["O", 0.7667, 0.304, 0.472], ["O", 0.8402, 0.4986, 0.6666], ["O", 0.2108, 0.1799, 0.4562], ["O", 0.8863, 0.8777, 0.4425], ["O", 0.131, 0.0979, 0.9829], ["O", 0.444, 0.0489, 0.7685], ["O", 0.5106, 0.3168, 0.9549], ["Ta", 0.134, 0.7084, 0.6939], ["O", 0.9907, 0.3671, 0.6277], ["O", 0.5514, 0.5117, 0.8271], ["O", 0.8133, 0.8273, 0.6311], ["O", 0.3235, 0.4753, 0.9666], ["O", 0.6465, 0.9378, 0.7069], ["O", 0.757, 0.477, 0.7729], ["Ta", 0.988, 0.2022, 0.8957], ["O", 0.95, 0.1391, 0.837], ["O", 0.7652, 0.7571, 0.5468], ["O", 0.3942, 0.9364, 0.6822], ["O", 0.7875, 0.3197, 0.7119], ["Ta", 0.424, 0.9239, 0.935], ["Ta", 0.7278, 0.3915, 0.8971], ["Ta", 0.914, 0.778, 0.7644], ["O", 0.4563, 0.0837, 0.9457], ["O", 0.7744, 0.5039, 0.8603], ["Ta", 0.4122, 0.5891, 0.839], ["O", 0.875, 0.3158, 0.8833], ["O", 0.1941, 0.8576, 0.707], ["O", 0.0349, 0.7676, 0.6549], ["Ta", 0.8685, 0.3931, 0.5034], ["O", 0.234, 0.1015, 0.7191], ["O", 0.0824, 0.9479, 0.8832], ["Ta", 0.2136, 0.0299, 0.8595], ["Ta", 0.5006, 0.0052, 0.7162], ["O", 0.4497, 0.9865, 0.4728], ["O", 0.023, 0.2669, 0.7105], ["O", 0.7124, 0.7334, 0.4671], ["Ta", 0.6513, 0.6462, 0.5111], ["O", 0.0376, 0.7792, 0.5525], ["O", 0.0118, 0.2707, 0.9477], ["O", 0.2946, 0.6595, 0.6798], ["O", 0.3116, 0.7792, 0.4591], ["O", 0.6257, 0.1291, 0.4443], ["Ta", 0.8496, 0.4586, 0.6104], ["Ta", 0.0866, 0.3779, 0.6725], ["Ta", 0.1162, 0.1651, 0.5034], ["O", 0.8567, 0.6716, 0.8035], ["O", 0.6681, 0.1274, 0.9783], ["Ta", 0.4475, 0.4573, 0.9298], ["O", 0.0427, 0.0346, 0.4743], ["O", 0.1248, 0.0626, 0.5492], ["O", 0.4581, 0.7656, 0.954], ["O", 0.5794, 0.5735, 0.9797]]}, "structure_after_r2scan": {"lattice_angstrom": [[11.361, 0.0, 0.0], [0.0, 11.361, 0.0], [0.0, 0.0, 33.328]], "sites_fractional": [["Ge", 0.9684, 0.9887, 0.4264], ["Ge", 0.2726, 0.2681, 0.4223], ["Ge", 0.0153, 0.534, 0.4227], ["Ge", 0.2154, 0.7363, 0.4155], ["Ge", 0.5118, 0.0315, 0.4249], ["Ge", 0.7026, 0.2473, 0.4221], ["Ge", 0.4043, 0.5146, 0.4482], ["Ge", 0.7664, 0.7786, 0.422], ["Ge", 0.1232, 0.3807, 0.3852], ["Ge", 0.3797, 0.1349, 0.3795], ["Ge", 0.1127, 0.8918, 0.3819], ["Ge", 0.3641, 0.6191, 0.3831], ["Ge", 0.5926, 0.4037, 0.3869], ["Ge", 0.8617, 0.1361, 0.3863], ["Ge", 0.6195, 0.8837, 0.3841], ["Ge", 0.8665, 0.6287, 0.3814], ["Ge", 0.9981, 0.2494, 0.3426], ["Ge", 0.2511, 0.0034, 0.3405], ["Ge", 0.9986, 0.7518, 0.3402], ["Ge", 0.2469, 0.4947, 0.3395], ["Ge", 0.5089, 0.2593, 0.3394], ["Ge", 0.7495, 0.0038, 0.3409], ["Ge", 0.5002, 0.7484, 0.3427], ["Ge", 0.743, 0.493, 0.3415], ["Ge", 0.125, 0.125, 0.2983], ["Ge", 0.375, 0.375, 0.2983], ["Ge", 0.125, 0.625, 0.2983], ["Ge", 0.375, 0.875, 0.2983], ["Ge", 0.625, 0.125, 0.2983], ["Ge", 0.875, 0.375, 0.2983], ["Ge", 0.625, 0.625, 0.2983], ["Ge", 0.875, 0.875, 0.2983], ["Ge", 0.0, 0.0, 0.2557], ["Ge", 0.25, 0.25, 0.2557], ["Ge", 0.0, 0.5, 0.2557], ["Ge", 0.25, 0.75, 0.2557], ["Ge", 0.5, 0.0, 0.2557], ["Ge", 0.75, 0.25, 0.2557], ["Ge", 0.5, 0.5, 0.2557], ["Ge", 0.75, 0.75, 0.2557], ["Ge", 0.125, 0.375, 0.2131], ["Ge", 0.375, 0.125, 0.2131], ["Ge", 0.125, 0.875, 0.2131], ["Ge", 0.375, 0.625, 0.2131], ["Ge", 0.625, 0.375, 0.2131], ["Ge", 0.875, 0.125, 0.2131], ["Ge", 0.625, 0.875, 0.2131], ["Ge", 0.875, 0.625, 0.2131], ["Ge", 0.0, 0.25, 0.1704], ["Ge", 0.25, 0.0, 0.1704], ["Ge", 0.0, 0.75, 0.1704], ["Ge", 0.25, 0.5, 0.1704], ["Ge", 0.5, 0.25, 0.1704], ["Ge", 0.75, 0.0, 0.1704], ["Ge", 0.5, 0.75, 0.1704], ["Ge", 0.75, 0.5, 0.1704], ["Ge", 0.125, 0.125, 0.1278], ["Ge", 0.375, 0.375, 0.1278], ["Ge", 0.125, 0.625, 0.1278], ["Ge", 0.375, 0.875, 0.1278], ["Ge", 0.625, 0.125, 0.1278], ["Ge", 0.875, 0.375, 0.1278], ["Ge", 0.625, 0.625, 0.1278], ["Ge", 0.875, 0.875, 0.1278], ["Ge", 0.9942, 0.0023, 0.0866], ["Ge", 0.2543, 0.2505, 0.0853], ["Ge", 0.9974, 0.4985, 0.0836], ["Ge", 0.2513, 0.7509, 0.0874], ["Ge", 0.5015, 0.9965, 0.0853], ["Ge", 0.7486, 0.2542, 0.0835], ["Ge", 0.5056, 0.491, 0.0852], ["Ge", 0.7546, 0.7475, 0.083], ["Ge", 0.1282, 0.3721, 0.0424], ["Ge", 0.3784, 0.123, 0.0433], ["Ge", 0.1143, 0.868, 0.0481], ["Ge", 0.3814, 0.6267, 0.0476], ["Ge", 0.6081, 0.3539, 0.0378], ["Ge", 0.8794, 0.1306, 0.0416], ["Ge", 0.6279, 0.8759, 0.0412], ["Ge", 0.8716, 0.6162, 0.0369], ["Ge", 0.0335, 0.2255, 0.9984], ["Ge", 0.2244, 0.0086, 0.0112], ["Ge", 0.0286, 0.7261, 0.0009], ["Ge", 0.2378, 0.5248, 0.0079], ["Ge", 0.5129, 0.1853, 0.9882], ["Ge", 0.7443, 0.0162, 0.0009], ["Ge", 0.5228, 0.7217, 0.0033], ["Ge", 0.7192, 0.5002, 0.9988], ["O", 0.7291, 0.8511, 0.7671], ["O", 0.2109, 0.2755, 0.5258], ["O", 0.9617, 0.4853, 0.47], ["O", 0.5603, 0.4767, 0.9158], ["O", 0.0596, 0.5153, 0.6871], ["O", 0.3067, 0.939, 0.8934], ["O", 0.2747, 0.4713, 0.8082], ["O", 0.4366, 0.2922, 0.7897], ["O", 0.9404, 0.8956, 0.7973], ["O", 0.1642, 0.1208, 0.8062], ["O", 0.761, 0.4341, 0.9514], ["O", 0.8624, 0.3799, 0.5568], ["O", 0.113, 0.6442, 0.4399], ["O", 0.5614, 0.5771, 0.5593], ["O", 0.3261, 0.4702, 0.5716], ["O", 0.3581, 0.3371, 0.8759], ["O", 0.0176, 0.6906, 0.7416], ["Ta", 0.7294, 0.4842, 0.7149], ["O", 0.819, 0.8328, 0.8892], ["O", 0.353, 0.5636, 0.8883], ["Ta", 0.8649, 0.7654, 0.5816], ["O", 0.2512, 0.8857, 0.5348], ["O", 0.1348, 0.6214, 0.9863], ["O", 0.4556, 0.8334, 0.7491], ["O", 0.2764, 0.1121, 0.6429], ["O", 0.1865, 0.3198, 0.7513], ["O", 0.5704, 0.9025, 0.9111], ["Ta", 0.9289, 0.9007, 0.9219], ["Ta", 0.3751, 0.8589, 0.4985], ["Ta", 0.6858, 0.5794, 0.814], ["O", 0.4974, 0.7705, 0.5168], ["Ta", 0.3357, 0.3929, 0.7603], ["Ta", 0.3255, 0.3944, 0.5232], ["O", 0.6385, 0.7073, 0.8535], ["O", 0.8186, 0.0694, 0.6749], ["Ta", 0.2072, 0.9714, 0.667], ["O", 0.449, 0.5198, 0.6355], ["O", 0.204, 0.3268, 0.6522], ["O", 0.3023, 0.5291, 0.4899], ["O", 0.4489, 0.2908, 0.6165], ["O", 0.3713, 0.7279, 0.8175], ["Ta", 0.1054, 0.9076, 0.5678], ["O", 0.0431, 0.0071, 0.6654], ["O", 0.3704, 0.3722, 0.7021], ["O", 0.9528, 0.9245, 0.5985], ["O", 0.5328, 0.556, 0.4746], ["O", 0.3747, 0.1099, 0.8505], ["O", 0.2404, 0.9197, 0.816], ["Ta", 0.6158, 0.768, 0.7329], ["O", 0.9133, 0.0726, 0.9213], ["O", 0.192, 0.8945, 0.6154], ["O", 0.3891, 0.5447, 0.7476], ["Ta", 0.1261, 0.1616, 0.7554], ["O", 0.5785, 0.4751, 0.7025], ["O", 0.6644, 0.4081, 0.6042], ["Ta", 0.3621, 0.2466, 0.6588], ["Ta", 0.8536, 0.04, 0.8054], ["O", 0.7365, 0.9944, 0.8406], ["O", 0.4809, 0.3527, 0.536], ["O", 0.6009, 0.2692, 0.8719], ["O", 0.7515, 0.6594, 0.7212], ["O", 0.1363, 0.1673, 0.8832], ["O", 0.5188, 0.6945, 0.6907], ["Ta", 0.502, 0.4471, 0.5865], ["O", 0.275, 0.9142, 0.9732], ["Ta", 0.6562, 0.8631, 0.8672], ["O", 0.468, 0.152, 0.6911], ["Ta", 0.4552, 0.2447, 0.8449], ["O", 0.5251, 0.9116, 0.8323], ["O", 0.7565, 0.115, 0.7642], ["O", 0.8697, 0.6018, 0.5944], ["O", 0.7499, 0.5291, 0.5082], ["O", 0.5884, 0.6674, 0.7773], ["O", 0.3762, 0.3518, 0.4536], ["O", 0.8867, 0.8639, 0.7115], ["Ta", 0.8456, 0.1671, 0.7188], ["O", 0.9676, 0.1001, 0.7573], ["O", 0.0087, 0.7873, 0.9519], ["O", 0.9751, 0.2639, 0.4981], ["Ta", 0.8988, 0.9184, 0.6596], ["O", 0.8209, 0.925, 0.9661], ["Ta", 0.3979, 0.8928, 0.7997], ["Ta", 0.4178, 0.566, 0.6884], ["O", 0.7561, 0.3086, 0.4685], ["O", 0.8132, 0.4882, 0.665], ["O", 0.1989, 0.1724, 0.4555], ["O", 0.876, 0.8722, 0.4421], ["O", 0.1284, 0.1069, 0.9851], ["O", 0.4184, 0.0383, 0.7682], ["O", 0.4634, 0.2887, 0.9513], ["Ta", 0.1034, 0.692, 0.6927], ["O", 0.9558, 0.3487, 0.6264], ["O", 0.5259, 0.4997, 0.8278], ["O", 0.7878, 0.8233, 0.6296], ["O", 0.3108, 0.4746, 0.9642], ["O", 0.6143, 0.9268, 0.7053], ["O", 0.7313, 0.4692, 0.7732], ["Ta", 0.9768, 0.202, 0.8984], ["O", 0.9314, 0.138, 0.8397], ["O", 0.7449, 0.7562, 0.546], ["O", 0.3728, 0.9295, 0.6786], ["O", 0.7739, 0.3103, 0.7131], ["Ta", 0.407, 0.9171, 0.9381], ["Ta", 0.706, 0.3893, 0.8995], ["Ta", 0.8813, 0.7746, 0.7636], ["O", 0.4564, 0.0569, 0.9589], ["O", 0.7472, 0.4977, 0.8618], ["Ta", 0.3814, 0.5736, 0.8342], ["O", 0.845, 0.3009, 0.8887], ["O", 0.1762, 0.8382, 0.7027], ["O", 0.0066, 0.7535, 0.6538], ["Ta", 0.8539, 0.3986, 0.5003], ["O", 0.2122, 0.077, 0.7195], ["O", 0.0644, 0.9389, 0.8825], ["Ta", 0.1951, 0.0201, 0.8601], ["Ta", 0.4707, 0.9993, 0.715], ["O", 0.4394, 0.9879, 0.4714], ["O", 0.0044, 0.2487, 0.7079], ["O", 0.6953, 0.7328, 0.4659], ["Ta", 0.6307, 0.6479, 0.5094], ["O", 0.015, 0.7754, 0.5506], ["O", 0.0084, 0.277, 0.9485], ["O", 0.2641, 0.6269, 0.6817], ["O", 0.306, 0.7777, 0.4578], ["O", 0.6196, 0.129, 0.4433], ["Ta", 0.8235, 0.4486, 0.6082], ["Ta", 0.0566, 0.3635, 0.6695], ["Ta", 0.097, 0.1625, 0.5014], ["O", 0.8302, 0.6642, 0.8025], ["O", 0.6626, 0.1366, 0.9792], ["Ta", 0.4092, 0.4252, 0.9232], ["O", 0.0262, 0.031, 0.4732], ["O", 0.0935, 0.0633, 0.549], ["O", 0.4505, 0.7668, 0.9591], ["O", 0.624, 0.6176, 0.9842]]}, "definitions": "The barrier for holes is the channel's valence edge less the insulator's, and that for electrons is the insulator's conduction edge less the channel's. By our own rule, the glass's valence edge passes over one filled level for every 20 anions, which in oxides usually puts it 0.2 to 0.7 eV under the highest, and with nitrogen can put it further. Its conduction edge passes over up to as many empty levels that are spread over fewer than ten atoms.", "run_times": ["r²SCAN and HSE06 on the channel's crystal in our DFT code (8 atoms): 44 s on 16 vCPUs (Intel Xeon).", "melt, quench and vibrations of the glass with PET-MAD, 6 runs (98 atoms): 900 to 1,981 s each on 4 vCPUs (AMD EPYC, Intel Xeon).", "r²SCAN relaxation of the glass in our DFT code, 6 runs (98 atoms): 135 to 507 s each on 16 vCPUs (AMD EPYC, Intel Xeon).", "levels of the glass in our DFT code, once with HSE06 and twice with dielectric-dependent PBE0, 6 runs (98 atoms): 205 to 414 s each on 16 vCPUs (AMD EPYC).", "melt and quench of the insulator on the channel with PET-MAD, 10 runs (223 atoms): 546 to 2,212 s each on 16 vCPUs (AMD EPYC, Intel Xeon).", "r²SCAN relaxation of the stack in our DFT code, 10 runs (223 atoms): 285 to 540 s each on 16 vCPUs (AMD EPYC, Intel Xeon)."]}